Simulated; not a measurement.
{"formula": "Tm", "space_group": "P6_3/mmc", "property": "sound speeds, the Debye temperature, and rough estimates of the thermal conductivity", "method": {"name": "Christoffel's equation for sound, starting from the crystal as relaxed in LDA", "program": "dft", "run_in": "LDA", "by_quantity": ["Debye temperature, longitudinal speed of sound, transverse speed of sound: LDA, from the elastic constants"], "in_general": "The elastic constants, from strained cells in the ground state's own method, give the speeds and the Debye temperature. Cahill's model gives the conductivity of a glass, and Slack's formula a rough one for the crystal, with no scattering calculated and the anharmonicity guessed from Poisson's ratio. In our test on 51 measured crystals, with r²SCAN's elastic constants, Slack's was typically off by a factor of 2.6, either way. The ground state's own program gives the stresses. Our own scripts fit the elastic constants to them, and apply the published formulas.", "caveats": ["Our PAW files hold the 4f electrons of Tm in the core, as those of a trivalent ion, so its 4f moments and levels are left out unless a method treats that shell by name."]}, "values": {"longitudinal_sound_speed_of_a_polycrystal_in_km/s": 3.0, "shear_sound_speed_of_a_polycrystal_in_km/s": 1.77, "Debye_mean_of_the_sound_speeds_in_km/s": 1.96, "highest_sound_speed_in_any_direction_in_km/s": 3.17, "lowest_sound_speed_in_any_direction_in_km/s": 1.76, "acoustic_impedance_of_a_polycrystal_in_MRayl": 31.0, "Debye_temperature_from_the_elastic_constants_in_K": 194, "least_lattice_thermal_conductivity_at_300_K_by_Cahill's_model_in_W/(m_K)": 0.39, "lattice_thermal_conductivity_at_300_K_by_Slack's_formula_in_W/(m_K)": null}, "structure": {"cell": {"a": 3.434, "c": 5.321}, "sites": [["Tm", "2c", "1/3", "2/3", 0.25]], "relaxed_in": "LDA", "starting_structure": "a measured one from the Crystallography Open Database"}, "notes_on_the_results": {"notes": ["Sound, from the elastic constants by the DFT code's LDA: in a polycrystal 3.00 km/s lengthwise and 1.77 in shear, from a bulk modulus of 50.1 GPa, a shear modulus of 32.2 GPa and a density of 10.33 g/cm³. Its acoustic impedance is 31.0 MRayl.", "The three waves' speeds in km/s are 2.93, 1.76 and 1.76 along a; 3.17, 1.76 and 1.76 along c. Over all directions they range from 1.76 to 3.17.", "Debye temperature: 194 K, from a mean speed of 1.96 km/s, which is over the single crystal's directions and weights the slowest waves most.", "Cahill's model gives 0.39 W/(m K) at 300 K for the conductivity that its lattice would have as a glass, which is roughly the least that it could have.", "In LDA it is a metal, whose electrons carry and scatter heat, so Slack's estimate is left out."]}, "run_times": {"this_calculation": ["LDA relaxation in a fixed cell for the elastic constants, 2 runs (2 atoms, 9,216 k-points, 1 step): 5 s each on 4 vCPUs (AMD EPYC).", "LDA relaxation in a fixed cell for the elastic constants, 2 runs (2 atoms, 9,216 k-points, 3 steps): 22 to 26 s each on 16 vCPUs (Intel Xeon).", "Together these used 13 vCPU-minutes."]}}